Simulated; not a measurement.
{"material": "amorphous SiO₂/largely crystalline HfO₂ with an oxide layer of 75% Pb and 25% Sr", "family": "dipole layers between amorphous silica and largely crystalline hafnia", "design": {"dopant": "Pb", "codopant": "Sr", "share": 25}, "added_cations_1e14_per_cm2": {"Pb": 5.44, "Sr": 1.81}, "method": "Learned potentials made this structure. NEP89 quenched the two films, and PET-MAD relaxed them, and then, with every mass set to 25 u, melted the middle of the stack at 5000 K, held it at 3200 K for 4.5 ps, cooled it to 1400 K in 9 ps and then to 100 K, and relaxed it. r²SCAN at 500 eV (PAW, Γ point, dipole correction) then relaxed it for up to 12 steps, towards 0.12 eV/Å. Atoms tagged 0 stayed where the potentials put them, and those tagged 2 moved as one body. The undoped stacks' and crystalline oxides' values were calculated beforehand in the DFT code, with the same PAW files. A threshold shift is the vacuum step of a blank, which is the same stack with a layer of HfO₂, less this stack's.", "check_against_measurements": "This method missed its check: for six elements, differences between mean shifts were 0.32 V off, where 0.25 was allowed and predicting no change gives 0.44. That supports a large change's direction, and not its size. The other quantities are unchecked. No measured shift was compared for Pb. Measured with Sr alone, in other stacks: the most negative of five caps of unknown dose (Kirsch et al., Applied Physics Letters, 2008), whose shifts were 0.25 to 0.6 V in size (Sivasubramani et al., VLSI Symposium 2007).", "limits": "There is no silicon channel, gate metal or fixed charge, and the layer was put at the interface by hand. The potentials have no explicit long-range electrostatics. PET-MAD's energies favour large dipoles more than r²SCAN's do, so it probably exaggerates differences between layers. The slab's free faces can set its gap. The melt's height is fixed by an assumed volume for each oxide, which the added thickness mostly repeats.", "note": "This is one small glass. Its step scatters from glass to glass by 0.6 to 1.2 V, depending on the layer, so only the mean of many is a prediction. A state's shares are as the DFT code divides it among the atoms, and another division would give other shares.", "zero_of_the_shifts": "The blank only adds HfO₂ to HfO₂, which should shift nothing, yet its vacuum step lies 0.26 ± 0.05 V from that of the stack with no layer, for an unknown cause. So the zero of these shifts is unsure by about that much, and those from the blank were mostly more negative than the measured ones.", "threshold_shift_of_all_cells_V": {"mean": -1.01, "standard_error": 0.082, "cells": 128, "mean_from_the_stack_with_no_layer": -0.745}, "r2SCAN": {"vacuum_step_hafnia_less_silica_eV": 1.749, "slab_gap_eV": 2.196, "highest_filled_state_shares": {"O": 0.95, "Si": 0.0, "Hf": 0.05, "Pb": 0.0, "Sr": 0.0}, "lowest_empty_state_shares": {"O": 0.58, "Si": 0.4, "Hf": 0.0, "Pb": 0.01, "Sr": 0.01}, "threshold_shift_V": -3.368, "largest_force_left_eV_per_angstrom": 0.093, "dopants": {"Pb": {"effective_coordination_number": 2.86, "oxygen_bond_angstrom": 2.255, "share_of_its_oxygens_on_Si": 0.5, "share_of_its_oxygens_on_Hf": 0.56}, "Sr": {"effective_coordination_number": 4.56, "oxygen_bond_angstrom": 2.488, "share_of_its_oxygens_on_Si": 0.64, "share_of_its_oxygens_on_Hf": 0.36}}, "Si_O_Si_bridges": 44, "oxygens_on_one_Si": 9, "O_O_bonds": 0}, "structure_from_the_learned_potentials": {"cell_angstrom": [10.5, 10.5, 30.0], "elements": "O O O O O O Si Si O Si Si O Si Si O O O Si O O O O O Si O Si O O O O O O Si O O Si Si Si O Si O O O O Si O O O Si O O Si Si Si O Si O O O Si O Si O O O Si O O O Si O O O Hf O Hf O O Hf O O O O O Hf Hf O O O O O O Hf O Hf O O O O Hf O O O O O O Hf Hf Hf Hf O O Hf O O O Hf Hf O O O Hf O O O Hf Hf Hf O Hf O O O Hf Hf O O Hf O O O O O Hf Pb O O Pb Sr O O O O O Pb Sr Pb Pb O Pb", "tags": "0100101101011100000011111000011001011101100101010000111000100011111111112112211222121222121121121111222111121211222221222121222221211211121121111111111111111111", "positions_angstrom": [[6.141, 8.973, 7.639], [1.2, 6.92, 12.673], [9.391, 1.949, 9.398], [10.166, 5.298, 6.592], [1.082, 9.499, 12.234], [6.963, 2.756, 8.751], [8.323, 3.215, 9.558], [0.661, 9.719, 13.813], [1.742, 6.793, 5.82], [4.52, 8.731, 10.832], [8.683, 5.002, 7.199], [9.995, 0.369, 13.887], [7.261, 3.144, 12.621], [5.389, 2.503, 14.9], [5.403, 3.307, 6.793], [3.148, 7.397, 7.997], [1.824, 9.548, 8.322], [3.17, 6.574, 6.593], [3.683, 3.306, 8.771], [4.172, 9.455, 9.388], [5.109, 0.998, 14.192], [8.963, 0.356, 11.452], [6.542, 6.899, 13.327], [3.228, 4.304, 11.723], [5.33, 7.456, 10.353], [0.199, 6.823, 6.343], [8.494, 9.266, 6.915], [4.538, 7.1, 5.864], [6.724, 8.22, 5.343], [3.059, 4.571, 13.322], [3.16, 2.717, 11.354], [7.877, 6.436, 6.977], [0.592, 8.653, 8.909], [6.0, 3.393, 13.693], [10.077, 9.801, 9.392], [9.051, 0.413, 9.872], [10.323, 6.948, 13.555], [5.905, 0.423, 12.893], [7.638, 0.006, 9.153], [7.61, 6.08, 12.458], [7.336, 10.268, 13.377], [3.407, 5.007, 6.844], [8.854, 4.558, 8.772], [9.069, 6.832, 12.53], [5.357, 8.448, 6.282], [2.61, 5.516, 15.785], [4.016, 9.436, 6.624], [1.885, 10.055, 14.749], [8.147, 7.855, 6.133], [7.968, 3.675, 6.513], [6.979, 1.038, 6.805], [7.304, 10.127, 7.626], [2.731, 4.169, 14.874], [5.603, 5.85, 10.26], [6.291, 1.696, 11.949], [4.506, 4.257, 7.76], [0.11, 7.644, 7.745], [5.345, 5.358, 8.673], [7.114, 5.848, 10.879], [3.329, 9.028, 8.072], [9.567, 7.525, 5.365], [6.842, 2.643, 7.141], [7.854, 3.313, 11.049], [8.373, 2.171, 13.344], [1.044, 7.804, 10.18], [8.685, 0.64, 13.007], [4.704, 4.956, 11.274], [3.579, 0.959, 16.783], [2.091, 5.02, 10.829], [1.617, 8.079, 11.653], [10.457, 5.951, 14.789], [10.295, 8.415, 14.252], [10.273, 3.366, 24.655], [4.54, 9.766, 16.781], [3.528, 7.221, 20.162], [10.272, 10.056, 23.13], [5.022, 8.938, 22.842], [6.421, 7.363, 20.268], [5.034, 5.862, 20.446], [5.021, 6.216, 22.643], [5.022, 3.686, 22.833], [6.77, 3.367, 24.652], [6.525, 10.267, 17.076], [8.522, 8.942, 22.837], [4.962, 0.798, 20.491], [6.772, 4.805, 23.123], [10.274, 6.172, 24.595], [10.27, 0.923, 24.606], [6.773, 4.952, 21.08], [1.521, 8.936, 22.838], [10.231, 5.292, 20.803], [3.229, 10.135, 21.007], [1.521, 7.464, 24.226], [3.368, 1.994, 20.078], [2.913, 8.899, 19.327], [8.523, 3.691, 22.841], [5.243, 8.761, 15.167], [3.257, 4.881, 21.011], [8.753, 8.128, 19.855], [7.379, 1.524, 17.787], [5.03, 0.965, 22.646], [8.522, 6.219, 22.64], [3.269, 8.612, 24.657], [6.788, 7.704, 17.593], [0.592, 2.692, 19.726], [6.016, 1.914, 19.128], [0.98, 6.389, 16.825], [1.522, 2.217, 24.231], [10.221, 9.303, 19.147], [5.021, 7.466, 24.229], [6.61, 10.137, 20.913], [8.911, 2.755, 17.86], [10.274, 4.803, 23.123], [3.272, 6.17, 24.599], [1.526, 6.214, 22.641], [10.27, 8.614, 24.654], [3.272, 10.051, 23.128], [1.703, 6.136, 20.506], [6.771, 6.173, 24.598], [6.772, 8.615, 24.655], [8.523, 0.971, 22.646], [1.52, 1.182, 20.519], [1.524, 3.684, 22.837], [1.509, 10.434, 18.841], [3.273, 3.364, 24.654], [3.273, 4.802, 23.124], [8.521, 7.469, 24.225], [5.023, 2.219, 24.228], [3.274, 0.922, 24.598], [8.23, 6.328, 20.59], [1.518, 0.964, 22.648], [8.537, 10.386, 18.553], [1.143, 7.988, 19.979], [6.772, 10.057, 23.13], [10.046, 4.139, 18.854], [10.481, 10.31, 20.934], [5.198, 5.122, 18.626], [8.522, 2.218, 24.232], [4.843, 9.77, 18.966], [1.482, 3.173, 15.082], [6.776, 0.924, 24.606], [3.152, 8.458, 17.39], [0.143, 8.056, 17.457], [6.96, 9.037, 19.172], [1.429, 0.973, 16.4], [1.419, 5.433, 18.627], [8.355, 5.289, 18.925], [9.734, 3.754, 15.138], [3.95, 3.166, 18.086], [6.357, 2.385, 16.187], [10.195, 4.915, 16.995], [3.24, 8.17, 11.627], [7.952, 4.618, 13.066], [4.076, 3.347, 15.405], [7.498, 8.666, 15.666], [4.832, 1.627, 10.053], [4.439, 7.074, 14.052], [6.862, 5.498, 17.262], [5.158, 9.892, 11.806], [1.606, 3.314, 9.612]]}, "structure_after_r2SCAN": {"cell_angstrom": [10.5, 10.5, 30.0], "elements": "O O O O O O Si Si O Si Si O Si Si O O O Si O O O O O Si O Si O O O O O O Si O O Si Si Si O Si O O O O Si O O O Si O O Si Si Si O Si O O O Si O Si O O O Si O O O Si O O O Hf O Hf O O Hf O O O O O Hf Hf O O O O O O Hf O Hf O O O O Hf O O O O O O Hf Hf Hf Hf O O Hf O O O Hf Hf O O O Hf O O O Hf Hf Hf O Hf O O O Hf Hf O O Hf O O O O O Hf Pb O O Pb Sr O O O O O Pb Sr Pb Pb O Pb", "tags": "0100101101011100000011111000011001011101100101010000111000100011111111112112211222121222121121121111222111121211222221222121222221211211121121111111111111111111", "positions_angstrom": [[6.141, 8.973, 7.639], [1.18, 6.829, 12.672], [9.391, 1.949, 9.398], [10.166, 5.298, 6.592], [0.972, 9.405, 12.276], [6.963, 2.756, 8.751], [8.314, 3.211, 9.579], [0.577, 9.562, 13.873], [1.742, 6.793, 5.82], [4.472, 8.676, 10.83], [8.683, 5.002, 7.199], [9.936, 0.238, 13.944], [7.195, 3.03, 12.655], [5.4, 2.236, 14.991], [5.403, 3.307, 6.793], [3.148, 7.397, 7.997], [1.824, 9.548, 8.322], [3.17, 6.574, 6.593], [3.683, 3.306, 8.771], [4.172, 9.455, 9.388], [5.056, 0.804, 14.177], [8.975, 0.289, 11.454], [6.466, 6.837, 13.205], [3.316, 4.16, 11.749], [5.215, 7.356, 10.366], [0.199, 6.823, 6.343], [8.494, 9.266, 6.915], [4.538, 7.1, 5.864], [6.724, 8.22, 5.343], [3.208, 4.284, 13.351], [3.128, 2.606, 11.284], [7.877, 6.436, 6.977], [0.592, 8.653, 8.909], [6.017, 3.181, 13.826], [10.077, 9.801, 9.392], [9.052, 0.41, 9.885], [10.313, 6.781, 13.588], [5.884, 0.31, 12.885], [7.638, 0.006, 9.153], [7.575, 5.998, 12.424], [7.317, 10.16, 13.34], [3.407, 5.007, 6.844], [8.854, 4.558, 8.772], [9.071, 6.654, 12.543], [5.357, 8.448, 6.282], [2.654, 5.258, 15.729], [4.016, 9.436, 6.624], [1.81, 9.818, 14.816], [8.147, 7.855, 6.133], [7.968, 3.675, 6.513], [6.979, 1.038, 6.805], [7.304, 10.127, 7.626], [2.787, 3.874, 14.892], [5.614, 5.781, 10.272], [6.24, 1.619, 11.958], [4.506, 4.257, 7.76], [0.11, 7.644, 7.745], [5.345, 5.358, 8.673], [7.146, 5.831, 10.806], [3.329, 9.028, 8.072], [9.567, 7.525, 5.365], [6.842, 2.643, 7.141], [7.793, 3.234, 11.048], [8.365, 2.069, 13.285], [1.018, 7.776, 10.17], [8.667, 0.529, 13.017], [4.812, 4.76, 11.261], [3.538, 0.558, 16.878], [2.223, 4.996, 10.904], [1.553, 8.021, 11.674], [10.496, 5.737, 14.774], [10.203, 8.251, 14.261], [10.232, 2.727, 24.614], [4.474, 9.35, 16.82], [3.492, 6.656, 20.146], [10.23, 9.417, 23.088], [4.981, 8.299, 22.801], [6.407, 6.771, 20.227], [5.008, 5.297, 20.428], [4.98, 5.577, 22.602], [4.981, 3.047, 22.792], [6.729, 2.728, 24.611], [6.468, 9.893, 16.964], [8.48, 8.302, 22.796], [4.927, 0.222, 20.478], [6.73, 4.166, 23.082], [10.233, 5.533, 24.554], [10.228, 0.284, 24.565], [6.735, 4.351, 21.026], [1.48, 8.297, 22.797], [10.204, 4.686, 20.721], [3.182, 9.536, 20.957], [1.48, 6.825, 24.185], [3.336, 1.424, 20.161], [2.868, 8.324, 19.306], [8.482, 3.052, 22.799], [5.138, 8.483, 15.121], [3.23, 4.282, 20.932], [8.727, 7.524, 19.803], [7.352, 1.033, 17.816], [4.988, 0.326, 22.604], [8.481, 5.58, 22.599], [3.228, 7.973, 24.616], [6.685, 7.271, 17.505], [0.658, 2.14, 19.575], [5.987, 1.374, 19.163], [1.011, 5.983, 16.834], [1.481, 1.578, 24.19], [10.159, 8.755, 19.128], [4.98, 6.826, 24.188], [6.564, 9.535, 20.894], [8.932, 2.218, 17.795], [10.233, 4.164, 23.082], [3.231, 5.531, 24.557], [1.485, 5.574, 22.599], [10.229, 7.975, 24.612], [3.23, 9.412, 23.087], [1.68, 5.567, 20.476], [6.73, 5.534, 24.556], [6.731, 7.976, 24.614], [8.482, 0.332, 22.604], [1.484, 0.614, 20.496], [1.482, 3.045, 22.795], [1.469, 9.892, 18.798], [3.232, 2.725, 24.612], [3.232, 4.163, 23.082], [8.48, 6.83, 24.184], [4.982, 1.58, 24.186], [3.233, 0.283, 24.557], [8.205, 5.709, 20.552], [1.477, 0.325, 22.607], [8.466, 9.831, 18.535], [1.105, 7.406, 19.908], [6.731, 9.418, 23.089], [10.05, 3.608, 18.767], [10.44, 9.733, 20.891], [5.172, 4.617, 18.578], [8.481, 1.579, 24.191], [4.816, 9.224, 18.932], [1.513, 2.913, 15.013], [6.735, 0.285, 24.564], [3.104, 7.964, 17.339], [0.103, 7.602, 17.402], [6.935, 8.454, 19.2], [1.384, 0.63, 16.565], [1.458, 4.896, 18.569], [8.319, 4.722, 18.854], [9.804, 3.476, 15.059], [3.774, 2.742, 18.253], [6.378, 2.024, 16.24], [10.193, 4.504, 16.952], [3.164, 8.193, 11.612], [7.809, 4.529, 13.039], [4.071, 3.032, 15.511], [7.416, 8.295, 15.64], [4.846, 1.581, 10.043], [4.344, 6.852, 14.002], [6.811, 5.03, 17.197], [5.168, 9.814, 11.762], [1.615, 3.364, 9.643]]}, "run_times": ["melt and quench of 2 cells with the learned potential PET-MAD, 64 runs (160 atoms): 2,044 to 4,398 s each on 4 vCPUs (AMD EPYC, Intel Xeon).", "r²SCAN relaxation, 128 runs (160 atoms): 132 to 1,260 s each on 16 vCPUs (AMD EPYC, Intel Xeon).", "HSE06 single point, 4 runs (160 atoms): 402 to 963 s each on 16 vCPUs (AMD EPYC, Intel Xeon)."]}